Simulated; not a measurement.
{"formula": "Ca2LaRh", "space_group": "Cmcm", "property": "surface energy and work function", "of": {"face": "(0 0 1)", "termination": "Ca, with LaRh at 1.75 Å beneath it as cut"}, "method": {"name": "r²SCAN on a slab", "program": "dft", "known_error": "In our r²SCAN tests, work functions were 0.2 eV too low on average and up to 0.7 (37 faces of 16 crystals), and five elements' mean surface energies within 21% of measurement; compounds' are untested."}, "notes": ["The surface stress is rough: in our test on one face of a metal, it went from 0.8 to 1.9 N/m with the mesh and the thickness.", "Layers, chains or molecules can stay where the learned potential left them, with forces under the limit, so the outer atoms' moves are unsure.", "The cut breaks 15.4 Ca–La (3.83 Å), 7.7 Ca–Ca (3.60 Å) and 7.7 Ca–Rh (3.33 Å) bonds per nm², for the two new faces together.", "The slab is bare and stoichiometric. A learned potential (PET-OMat) chose its cut and starting positions, from which r²SCAN relaxed it. A reconstruction may have been missed, and no other thickness was tried."], "values": {"surface_energy_J_per_m2": 0.58, "work_function_eV": 2.57, "tensile_surface_stress_averaged_over_directions_N_per_m": 0.7, "outer_atoms_move_out_from_slab_middle_A": {"Ca": -0.03}}, "structure": {"cell": {"a": 3.955, "b": 13.102, "c": 9.864}, "sites": [["Ca", "8f", 0, 0.1492, 0.0725], ["La", "4c", 0, 0.4102, 0.25], ["Rh", "4c", 0, 0.7742, 0.25]], "relaxed_in": "r²SCAN", "starting_structure": "a calculated one from the Alexandria database", "slab": {"atoms": 16, "thickness_A": 19.7, "surface_cell": {"a": 3.95, "b": 6.84, "gamma": 73.2}}}, "ground_state": {"method": "r²SCAN", "program": "dft", "energy_above_hull_meV_per_atom": 0, "magnetic_order": "none"}, "run_times": {"this_property": ["The learned potential PET-OMat, first guess at the structure, which DFT may not use (8 atoms): 11 s on 4 vCPUs (AMD EPYC).", "The learned potential PET-OMat, screening and relaxations of candidate slabs, 3 runs (at most 112 atoms): from 34 s (1 face) to 2.2 min (13 faces) on 16 vCPUs (AMD EPYC), summing to 3.8 min.", "r²SCAN relaxation in a fixed cell, 4 runs (cell with vacuum): from 20 s (16 atoms, 40 k-points, 5 steps) to 48 s (24 atoms, 30 k-points, 6 steps) on 16 vCPUs (AMD EPYC), summing to 2.2 min.", "r²SCAN single point, 7 runs: from 14 s (8 atoms, 784 k-points) to 53 s (24 atoms, 70 k-points, cell with vacuum) on 16 vCPUs, summing to 3.8 min.", "Together these used 2.6 vCPU-hours.", "These runs were for 4 cuts of its faces together."]}}